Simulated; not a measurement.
{"formula": "Sr3Ca2Mg", "space_group": "Cmmm", "property": "relaxed structure and formation energy", "method": {"name": "r²SCAN", "program": "dft", "known_error": "On alloys and other crystals with few anions or none in our tests, it missed measured formation enthalpies by 0.05 eV per atom and volumes by 1.5% on average. Its competing phases and elements may have used any of our builds. Put on one zero, their energies agreed within 0.13 meV per atom in nine of ten, but about one magnetic run in fifty ended in another state."}, "notes": ["A learned potential took the relaxation's first steps, and DFT finished it. No distortion of lower symmetry was looked for, except any that an order of spins or orbitals brings, so the crystal may be unstable against one.", "The hull is built from a list of measured and predicted phases of these elements, in the same method. Most of those were relaxed by a learned potential and then loosely by DFT, which in a few left the potential's cell as it was.", "The states at the Fermi level are averaged over about 0.1 eV.", "A label such as Sr1 counts that element's sites, in the structure's order.", "The formation energy is relative to fcc Sr (ferromagnetic in r²SCAN, unlike the real metal; the moments lower that metal by about 8 meV per Sr atom), fcc Ca and hcp Mg.", "Our list of phases has no other structure of this formula, so none was compared."], "values": {"formation_energy_eV_per_atom": 0.019, "energy_above_hull_meV_per_atom": 60, "cohesive_energy_eV_per_atom": 1.86, "band_gap_eV": 0.0, "states_at_fermi_level_per_eV_per_atom": 1.2, "unenhanced_sommerfeld_coefficient_mJ_per_K2_per_mol_of_atoms": 2.84, "density_g_per_cm3": 2.24, "volume_Å3_per_atom": 45.4, "magnetic_order": "none", "dimensions_of_bonding": 3, "is_polar": false, "nearest_neighbours_Å": {"Sr–Mg": 3.63, "Sr–Ca": 3.81}, "neighbours": {"Sr1": "2 Mg at 3.63 Å, 6 Ca (2 at 3.81, 2 at 4.00 and 2 at 4.02 Å) and 4 Sr at 4.39 Å", "Sr2": "3 Mg (2 at 3.72 and 1 at 3.80 Å), 5 Ca at 3.82 to 4.24 Å and 5 Sr (2 at 4.11, 1 at 4.25 and 2 at 4.39 Å)", "Ca1": "8 Sr (4 at 4.00 and 4 at 4.24 Å) and 4 Ca at 4.30 Å", "Ca2": "8 Sr (4 at 3.81 and 4 at 3.82 Å)", "Ca3": "8 Sr (2 at 4.02, 2 at 4.03 and 4 at 4.13 Å) and 4 Ca (2 at 4.28 and 2 at 4.30 Å)", "Mg": "8 Sr (2 at 3.63, 4 at 3.72 and 2 at 3.80 Å)"}, "lowest_mixture_of_other_formulas": [{"formula": "Sr2Ca", "space_group": "P-3m1", "share_of_atoms": 0.75, "formation_energy_eV_per_atom": -0.01, "structure_is_from": "our own calculations"}, {"formula": "CaMg2", "space_group": "P6_3/mmc", "share_of_atoms": 0.25, "formation_energy_eV_per_atom": -0.131, "structure_is_from": "the Materials Project"}], "energy_above_that_mixture_meV_per_atom": 60}, "structure": {"cell": {"a": 6.056, "b": 18.236, "c": 9.867}, "sites": [["Sr", "4k", 0, 0, 0.265], ["Sr", "8n", 0, 0.326, 0.2845], ["Ca", "2b", 0.5, 0, 0], ["Ca", "2c", 0.5, 0, 0.5], ["Ca", "4i", 0, 0.1672, 0], ["Mg", "4j", 0, 0.1535, 0.5]], "relaxed_in": "r²SCAN", "before_relaxation": {"source": "a calculated one from the Alexandria database", "space_group": "Cmmm", "cell": {"a": 6.005, "b": 18.057, "c": 9.821}, "sites": [["Sr", "4k", 0, 0, 0.2646], ["Sr", "8n", 0, 0.3268, 0.2824], ["Ca", "2b", 0.5, 0, 0], ["Ca", "2c", 0.5, 0, 0.5], ["Ca", "4i", 0, 0.1676, 0], ["Mg", "4j", 0, 0.1555, 0.5]]}}, "notes_on_the_results": {"notes": ["This is the lowest state found from eight collinear starts. The list's distances and energies, per Sr or Ca or Mg atom, are from rougher runs with fewer k-points, on the structure to which parallel spins first relaxed. With the two compared states relaxed and with the full k-points, the lowest of them loses its moments."]}, "run_times": {"relaxation_and_ground_state": ["The learned potential PET-MAD, first guess at the structure, which DFT may not use (12 atoms): 14 s on 4 vCPUs (AMD EPYC).", "r²SCAN single point, 2 runs (12 atoms): 20 s (72 k-points, light settings) and 48 s (24 k-points, spin-polarised) on 4 vCPUs (AMD EPYC).", "r²SCAN single point, 8 runs (spin-polarised, light settings): from 11 s to 43 s (both of those: 12 atoms, 72 k-points) on 16 vCPUs (AMD EPYC), summing to 2.9 min.", "r²SCAN relaxation, 4 runs (12 atoms): from 21 s (72 k-points, 6 steps) to 1.7 min (162 k-points, spin-polarised, 5 steps) on 16 vCPUs (AMD EPYC), summing to 3.4 min.", "r²SCAN single point with band energies (12 atoms, 96 k-points, bands at 83 k-points): 23 s on 16 vCPUs (AMD EPYC).", "Together these used 1.9 vCPU-hours."]}}